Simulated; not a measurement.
{"material": "amorphous SiO₂/largely crystalline HfO₂ with an oxide layer of Pa", "family": "dipole layers between amorphous silica and largely crystalline hafnia", "design": {"dopant": "Pa", "codopant": null, "share": 50}, "added_cations_1e14_per_cm2": {"Pa": 7.26}, "method": "Learned potentials made this structure. NEP89 quenched the two films, and PET-MAD relaxed them, and then, with every mass set to 25 u, melted the middle of the stack at 5000 K, held it at 3200 K for 4.5 ps, cooled it to 1400 K in 9 ps and then to 100 K, and relaxed it. r²SCAN at 500 eV (PAW, Γ point, dipole correction) then relaxed it for up to 12 steps, towards 0.12 eV/Å. Atoms tagged 0 stayed where the potentials put them, and those tagged 2 moved as one body. The undoped stacks' and crystalline oxides' values were calculated beforehand in the DFT code, with the same PAW files. A threshold shift is the vacuum step of a blank, which is the same stack with a layer of HfO₂, less this stack's.", "check_against_measurements": "This method missed its check: for six elements, differences between mean shifts were 0.32 V off, where 0.25 was allowed and predicting no change gives 0.44. That supports a large change's direction, and not its size. The other quantities are unchecked. No measured shift was compared for Pa.", "limits": "There is no silicon channel, gate metal or fixed charge, and the layer was put at the interface by hand. The potentials have no explicit long-range electrostatics. PET-MAD's energies favour large dipoles more than r²SCAN's do, so it probably exaggerates differences between layers. The slab's free faces can set its gap. The melt's height is fixed by an assumed volume for each oxide, which the added thickness mostly repeats.", "note": "This is one small glass. Its step scatters from glass to glass by 0.6 to 1.2 V, depending on the layer, so only the mean of many is a prediction. A state's shares are as the DFT code divides it among the atoms, and another division would give other shares.", "zero_of_the_shifts": "The blank only adds HfO₂ to HfO₂, which should shift nothing, yet its vacuum step lies 0.26 ± 0.05 V from that of the stack with no layer, for an unknown cause. So the zero of these shifts is unsure by about that much, and those from the blank were mostly more negative than the measured ones.", "threshold_shift_of_all_cells_V": {"mean": -0.263, "standard_error": 0.056, "cells": 127, "mean_from_the_stack_with_no_layer": 0.001}, "r2SCAN": {"vacuum_step_hafnia_less_silica_eV": -1.303, "slab_gap_eV": 2.679, "highest_filled_state_shares": {"O": 0.95, "Si": 0.0, "Hf": 0.04, "Pa": 0.0}, "lowest_empty_state_shares": {"O": 0.11, "Si": 0.0, "Hf": 0.0, "Pa": 0.89}, "threshold_shift_V": -0.085, "largest_force_left_eV_per_angstrom": 0.047, "dopants": {"Pa": {"effective_coordination_number": 5.34, "oxygen_bond_angstrom": 2.176, "share_of_its_oxygens_on_Si": 0.45, "share_of_its_oxygens_on_Hf": 0.39}}, "Si_O_Si_bridges": 41, "oxygens_on_one_Si": 15, "O_O_bonds": 0}, "structure_from_the_learned_potentials": {"cell_angstrom": [10.5, 10.5, 30.0], "elements": "O O O Si O O Si Si O O O O O O Si O O Si Si O O O Si O O Si Si Si Si O O O Si Si O O O O O O O O O Si O Si O O O O O O Si Si Si O Si O Si O Si O O Si O Si Si O O O O O O O Hf O O O Hf O O O Hf O O O O Hf Hf Hf O Hf Hf Hf O Hf Hf O Hf O Hf Hf O O O Hf Hf O O O O O Hf O O O Hf O O O Hf Hf O Hf O Hf Hf O O O O O O O O O Hf O O O O O O O Pa O Pa O O O Pa Pa Pa O Pa O O O O O O O O O O O Pa Pa O O O O", "tags": "0010101110110011100001100000111101010111100011001100110001111111000011002121222112111212221121211121112122122111121222122221211111122211222212121111111111111111111111111111", "positions_angstrom": [[1.993, 1.491, 9.011], [4.124, 2.274, 7.614], [3.36, 7.796, 13.234], [9.264, 4.665, 6.09], [9.051, 9.088, 12.995], [5.684, 2.677, 5.582], [5.432, 10.443, 9.512], [6.185, 4.87, 10.943], [8.888, 0.075, 10.833], [8.797, 4.752, 7.644], [1.894, 5.894, 12.164], [0.77, 5.708, 9.78], [2.145, 7.383, 8.074], [10.11, 0.345, 8.766], [7.131, 3.036, 14.532], [0.862, 7.957, 13.427], [3.481, 3.453, 9.881], [0.971, 0.713, 8.003], [4.201, 2.12, 6.008], [4.209, 0.537, 5.646], [8.827, 8.846, 6.099], [1.133, 0.918, 11.75], [8.48, 0.782, 9.291], [0.707, 1.694, 6.72], [6.186, 9.282, 6.079], [2.077, 8.446, 6.841], [9.853, 7.606, 6.409], [4.667, 9.713, 6.467], [1.521, 2.418, 12.266], [5.684, 8.581, 12.718], [5.433, 3.501, 11.342], [6.816, 4.731, 9.433], [0.854, 7.152, 9.038], [10.484, 1.376, 14.494], [7.365, 2.613, 7.713], [6.213, 4.336, 14.839], [4.688, 10.034, 8.055], [5.636, 8.959, 10.224], [9.793, 5.89, 12.006], [0.777, 8.27, 10.254], [0.57, 10.37, 14.572], [10.065, 7.369, 8.035], [2.804, 2.816, 5.435], [7.881, 3.848, 8.631], [4.459, 0.991, 10.429], [4.197, 2.518, 11.008], [1.689, 9.894, 7.446], [1.978, 3.761, 7.712], [5.376, 6.316, 11.012], [10.497, 8.43, 17.107], [3.549, 8.567, 6.166], [7.71, 10.076, 8.102], [4.646, 8.391, 14.013], [0.66, 5.263, 11.342], [2.926, 2.761, 8.581], [8.186, 3.61, 5.416], [1.425, 3.113, 6.327], [6.797, 0.802, 9.889], [2.075, 6.853, 13.458], [2.251, 5.816, 14.726], [6.028, 7.802, 11.301], [1.679, 0.892, 17.082], [7.158, 10.025, 14.432], [8.251, 6.265, 12.402], [9.304, 6.249, 5.673], [7.235, 2.443, 6.091], [7.643, 9.903, 6.492], [7.726, 0.898, 5.8], [8.666, 2.564, 9.549], [7.639, 7.467, 11.41], [0.268, 4.088, 5.756], [0.856, 7.983, 5.858], [8.199, 4.835, 24.531], [9.313, 8.352, 20.888], [1.655, 3.082, 24.155], [1.534, 4.619, 20.322], [8.197, 1.336, 24.527], [0.184, 10.084, 22.77], [9.57, 8.333, 23.056], [4.066, 1.39, 20.97], [6.866, 8.47, 20.456], [0.182, 3.085, 22.768], [5.287, 8.235, 19.237], [9.742, 10.182, 19.071], [6.798, 1.351, 20.689], [2.906, 10.09, 22.572], [1.39, 6.583, 18.782], [1.656, 10.083, 24.157], [1.656, 6.582, 24.151], [6.906, 6.583, 24.159], [4.888, 1.008, 17.171], [2.694, 2.936, 20.487], [4.322, 8.335, 23.054], [2.649, 10.07, 20.437], [2.95, 8.335, 24.523], [8.149, 10.221, 20.431], [7.918, 6.617, 20.409], [6.506, 6.53, 18.813], [6.903, 3.082, 24.156], [7.695, 8.063, 16.33], [8.065, 3.041, 20.406], [0.016, 4.911, 19.025], [0.507, 1.334, 24.583], [9.36, 6.602, 18.979], [2.95, 4.832, 24.522], [9.57, 1.333, 23.056], [10.351, 1.182, 17.814], [5.759, 8.337, 24.584], [5.432, 3.082, 22.766], [6.97, 0.003, 18.605], [9.264, 1.4, 20.994], [4.304, 10.136, 19.253], [5.362, 1.471, 19.24], [2.908, 6.585, 22.568], [9.254, 1.209, 13.426], [5.434, 6.585, 22.769], [4.317, 1.332, 23.056], [0.509, 4.836, 24.581], [6.843, 4.843, 20.675], [8.158, 10.084, 22.572], [6.905, 10.083, 24.156], [9.568, 4.834, 23.056], [8.2, 8.333, 24.529], [5.369, 4.782, 19.225], [0.509, 8.331, 24.582], [2.627, 6.57, 20.488], [0.161, 8.299, 19.19], [1.481, 8.294, 20.807], [9.347, 4.773, 20.818], [4.013, 3.103, 18.999], [2.514, 8.007, 16.266], [8.156, 6.583, 22.573], [0.184, 6.583, 22.762], [5.758, 4.833, 24.58], [1.64, 1.317, 19.999], [10.273, 6.484, 15.31], [4.321, 4.833, 23.052], [5.756, 1.333, 24.582], [2.903, 3.079, 22.568], [2.949, 1.335, 24.531], [4.072, 4.902, 20.901], [8.154, 3.087, 22.572], [4.037, 8.22, 20.911], [5.436, 10.084, 22.763], [7.517, 0.32, 12.555], [5.052, 8.72, 17.285], [9.654, 8.592, 15.352], [9.672, 2.961, 18.747], [5.155, 7.166, 14.968], [7.388, 4.954, 12.001], [2.929, 6.143, 16.802], [6.8, 6.114, 15.865], [3.272, 10.004, 16.908], [3.939, 6.622, 18.939], [10.128, 4.469, 15.464], [10.187, 2.192, 15.899], [4.38, 9.738, 14.859], [9.03, 0.064, 16.572], [4.774, 5.188, 17.088], [8.425, 4.995, 16.683], [8.616, 3.693, 14.231], [1.99, 9.323, 18.644], [6.674, 2.099, 13.249], [0.797, 3.645, 11.474], [7.144, 2.018, 15.796], [0.996, 4.593, 17.165], [6.811, 10.497, 16.465], [0.246, 9.517, 11.909], [8.005, 6.609, 13.957], [6.602, 3.133, 18.864], [3.147, 2.475, 12.236], [1.007, 2.508, 13.822]]}, "structure_after_r2SCAN": {"cell_angstrom": [10.5, 10.5, 30.0], "elements": "O O O Si O O Si Si O O O O O O Si O O Si Si O O O Si O O Si Si Si Si O O O Si Si O O O O O O O O O Si O Si O O O O O O Si Si Si O Si O Si O Si O O Si O Si Si O O O O O O O Hf O O O Hf O O O Hf O O O O Hf Hf Hf O Hf Hf Hf O Hf Hf O Hf O Hf Hf O O O Hf Hf O O O O O Hf O O O Hf O O O Hf Hf O Hf O Hf Hf O O O O O O O O O Hf O O O O O O O Pa O Pa O O O Pa Pa Pa O Pa O O O O O O O O O O O Pa Pa O O O O", "tags": "0010101110110011100001100000111101010111100011001100110001111111000011002121222112111212221121211121112122122111121222122221211111122211222212121111111111111111111111111111", "positions_angstrom": [[1.993, 1.491, 9.011], [4.124, 2.274, 7.614], [3.458, 7.69, 13.1], [9.264, 4.665, 6.09], [9.125, 9.014, 12.898], [5.684, 2.677, 5.582], [5.458, 10.418, 9.492], [6.201, 4.836, 10.93], [8.94, 0.022, 10.798], [8.797, 4.752, 7.644], [1.93, 5.822, 12.085], [0.782, 5.681, 9.713], [2.145, 7.383, 8.074], [10.11, 0.345, 8.766], [7.248, 2.946, 14.435], [0.961, 7.922, 13.354], [3.508, 3.438, 9.878], [0.971, 0.713, 8.003], [4.201, 2.12, 6.008], [4.209, 0.537, 5.646], [8.827, 8.846, 6.099], [1.203, 0.92, 11.626], [8.501, 0.773, 9.279], [0.707, 1.694, 6.72], [6.186, 9.282, 6.079], [2.077, 8.446, 6.841], [9.853, 7.606, 6.409], [4.667, 9.713, 6.467], [1.574, 2.405, 12.165], [5.755, 8.553, 12.619], [5.472, 3.46, 11.327], [6.815, 4.732, 9.417], [0.854, 7.152, 9.038], [10.508, 1.309, 14.328], [7.365, 2.613, 7.713], [6.384, 4.286, 14.73], [4.688, 10.034, 8.055], [5.686, 8.912, 10.153], [9.83, 5.809, 11.94], [0.799, 8.248, 10.264], [0.639, 10.316, 14.312], [10.065, 7.369, 8.035], [2.804, 2.816, 5.435], [7.881, 3.848, 8.631], [4.486, 0.955, 10.422], [4.237, 2.49, 10.984], [1.689, 9.894, 7.446], [1.978, 3.761, 7.712], [5.384, 6.276, 10.993], [10.707, 8.354, 16.884], [3.549, 8.567, 6.166], [7.71, 10.076, 8.102], [4.724, 8.291, 13.903], [0.69, 5.216, 11.256], [2.926, 2.761, 8.581], [8.186, 3.61, 5.416], [1.425, 3.113, 6.327], [6.829, 0.756, 9.926], [2.148, 6.792, 13.36], [2.352, 5.768, 14.63], [6.077, 7.747, 11.214], [1.8, 0.848, 16.901], [7.194, 9.942, 14.292], [8.299, 6.214, 12.339], [9.304, 6.249, 5.673], [7.235, 2.443, 6.091], [7.643, 9.903, 6.492], [7.726, 0.898, 5.8], [8.67, 2.553, 9.538], [7.68, 7.397, 11.331], [0.268, 4.088, 5.756], [0.856, 7.983, 5.858], [8.359, 4.752, 24.338], [9.472, 8.268, 20.682], [1.815, 2.999, 23.962], [1.709, 4.531, 20.11], [8.357, 1.252, 24.334], [0.344, 10.0, 22.577], [9.73, 8.249, 22.863], [4.222, 1.284, 20.772], [7.021, 8.367, 20.262], [0.342, 3.001, 22.575], [5.469, 8.156, 19.028], [9.893, 10.081, 18.871], [6.95, 1.273, 20.543], [3.067, 10.007, 22.379], [1.573, 6.48, 18.556], [1.816, 10.0, 23.964], [1.816, 6.498, 23.958], [7.067, 6.499, 23.966], [5.044, 0.906, 17.005], [2.855, 2.846, 20.309], [4.482, 8.252, 22.86], [2.799, 9.986, 20.263], [3.11, 8.252, 24.33], [8.32, 10.134, 20.254], [8.092, 6.538, 20.216], [6.686, 6.441, 18.574], [7.063, 2.999, 23.963], [7.864, 8.005, 16.162], [8.225, 2.947, 20.233], [0.166, 4.803, 18.858], [0.667, 1.251, 24.39], [9.539, 6.506, 18.79], [3.11, 4.749, 24.329], [9.73, 1.25, 22.863], [10.478, 1.096, 17.617], [5.919, 8.253, 24.391], [5.592, 2.999, 22.572], [7.128, -0.061, 18.486], [9.425, 1.31, 20.79], [4.413, 10.044, 19.02], [5.527, 1.382, 19.085], [3.068, 6.501, 22.374], [9.303, 1.111, 13.24], [5.594, 6.501, 22.576], [4.477, 1.249, 22.863], [0.669, 4.752, 24.388], [7.005, 4.786, 20.482], [8.318, 10.0, 22.379], [7.065, 10.0, 23.963], [9.728, 4.75, 22.863], [8.36, 8.25, 24.336], [5.534, 4.692, 19.055], [0.669, 8.247, 24.389], [2.806, 6.502, 20.304], [0.324, 8.22, 18.965], [1.636, 8.195, 20.594], [9.512, 4.686, 20.624], [4.176, 3.022, 18.824], [2.857, 7.878, 16.253], [8.316, 6.5, 22.38], [0.344, 6.499, 22.569], [5.918, 4.75, 24.387], [1.799, 1.241, 19.832], [10.405, 6.378, 15.16], [4.481, 4.75, 22.858], [5.916, 1.249, 24.389], [3.063, 2.995, 22.376], [3.109, 1.251, 24.338], [4.238, 4.831, 20.707], [8.314, 3.003, 22.379], [4.204, 8.15, 20.71], [5.596, 10.001, 22.57], [7.516, 0.22, 12.458], [5.37, 8.728, 17.098], [9.761, 8.444, 15.164], [9.821, 2.869, 18.571], [5.304, 7.076, 14.82], [7.416, 4.91, 11.972], [2.998, 5.957, 16.716], [6.876, 6.05, 15.82], [3.412, 9.957, 16.782], [4.103, 6.558, 18.738], [10.248, 4.38, 15.277], [10.244, 2.091, 15.748], [4.403, 9.639, 14.728], [9.147, -0.074, 16.374], [4.942, 5.11, 16.928], [8.571, 4.898, 16.477], [8.749, 3.561, 14.094], [2.113, 9.29, 18.458], [6.75, 2.017, 13.158], [0.838, 3.602, 11.358], [7.274, 1.912, 15.682], [1.146, 4.466, 16.978], [6.956, 10.374, 16.358], [0.294, 9.558, 11.872], [8.116, 6.569, 13.899], [6.758, 3.041, 18.712], [3.194, 2.461, 12.222], [1.019, 2.487, 13.709]]}, "run_times": ["melt and quench of 2 cells with the learned potential PET-MAD, 64 runs (172 atoms): 2,159 to 5,336 s each on 4 vCPUs (AMD EPYC, Intel Xeon).", "r²SCAN relaxation, 128 runs (172 atoms): 265 to 5,356 s each on 16 vCPUs (AMD EPYC, Intel Xeon).", "HSE06 single point, 4 runs (172 atoms): 489 to 1,378 s each on 16 vCPUs (AMD EPYC, Intel Xeon)."]}